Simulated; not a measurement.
{"formula": "CaPd2Al", "space_group": "Pmmn", "property": "plasma frequency and Fermi velocity", "method": {"name": "r²SCAN", "program": "The DFT code and BoltzTraP2 26.3.1", "known_error": "In our tests on 28 metals, its plasma frequencies missed the measured ones by 13% in the median and were mostly too high, most of all in the magnets Fe and FeSn, at 1.7 and 2.6 times the measured."}, "notes": ["BoltzTraP2 interpolated the bands from 555 irreducible k-points. The sums over the Fermi surface are at 300 K, without spin–orbit coupling. The plasma frequency is Drude's, unscreened. All electrons are taken to have one mean free path λ, which isn't calculated. Correlations that make electrons heavier are left out."], "structure": {"origin_choice": 2, "cell": {"a": 4.272, "b": 6.74, "c": 5.563}, "sites": [["Ca", "2a", 0.25, 0.25, 0.1526], ["Pd", "4e", 0.25, 0.0473, 0.6503], ["Al", "2b", 0.25, 0.75, 0.3591]], "relaxed_in": "r²SCAN", "starting_structure": "a calculated one from the Alexandria database"}, "values": {"plasma_frequency_eV": 4.8, "rms_fermi_velocity_1e5_m_per_s": 7.69, "resistivity_times_mean_free_path_1e-16_ohm_m2": 17.4, "lowest_plasma_frequency_eV": 2.66, "highest_plasma_frequency_eV": 5.71, "resistivity_times_mean_free_path_along_best_axis_1e-16_ohm_m2": 13.1, "resistivity_times_mean_free_path_along_worst_axis_1e-16_ohm_m2": 43.2}, "ground_state": {"method": "r²SCAN", "program": "dft", "energy_above_hull_meV_per_atom": 62, "magnetic_order": "none"}, "notes_on_the_results": {"notes": ["The plasma frequency is 5.71 eV along a, 5.41 along b and 2.66 along c, with a root mean square of 4.80. On their own k-mesh, these sums have 0.30 states per eV and atom at the Fermi level.", "The resistivity times λ is 13.1 × 10⁻¹⁶ Ω m² along a, 13.8 along b and 43.2 along c, with a harmonic mean of 17.4."]}, "run_times": {"this_property": ["r²SCAN single point with band energies (8 atoms, 280 k-points, bands at 96 k-points): 31 s on 4 vCPUs (Intel Xeon).", "r²SCAN single point with band energies, 4 runs (8 atoms, 280 k-points): from 7 s (bands at 555 k-points) to 13 s (bands at 320 k-points) on 16 vCPUs, summing to 39 s.", "BoltzTraP2, band interpolation and Boltzmann transport, 3 runs (8 atoms, 5 bands): from 6 s (96 irreducible k-points) to 9 s (555 irreducible k-points) on 4 vCPUs (AMD EPYC), summing to 23 s.", "Together these used 14 vCPU-minutes."]}}